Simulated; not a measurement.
{"formula": "ScZrIn", "space_group": "P6_3/mmc", "property": "surface energy and work function", "of": {"face": "(1 0 -1 0)", "termination": "half a plane of Zr, with ScIn at 1.44 Å beneath it as cut"}, "method": {"name": "r²SCAN on a slab", "program": "dft"}, "notes": ["The cut leaves half of one plane on each side, and a face that ends in a whole plane can have very different values.", "The cut breaks 19.0 Sc–Zr (3.27 to 3.30 Å), 19.0 Zr–In (3.27 to 3.30 Å) and 6.3 Sc–In (2.88 Å) bonds per nm², for the two new faces together.", "The slab is bare and stoichiometric. A learned potential (PET-OMat) chose its cut and starting positions, from which r²SCAN relaxed it.", "The remaining notes are on the crystal's structure and ground state.", "r²SCAN can give a metal moments that are too large, or that the real one lacks, and can choose the wrong order."], "caution": "Some of these results are doubtful; see the notes after them.", "values": {"surface_energy_J_per_m2": null, "work_function_eV": null}, "structure": {"cell": {"a": 5.029, "c": 6.224}, "sites": [["Sc", "2c", "1/3", "2/3", 0.25], ["Zr", "2a", 0, 0, 0], ["In", "2d", "1/3", "2/3", 0.75]], "relaxed_in": "r²SCAN", "starting_structure": "a calculated one from the Alexandria database", "slab": {"atoms": 48, "thickness_A": 17.3, "surface_cell": {"a": 6.22, "b": 10.14, "gamma": 90.0}}}, "ground_state": {"method": "r²SCAN", "program": "dft", "energy_above_hull_meV_per_atom": 1, "magnetic_order": "antiferromagnetic"}, "notes_on_the_results": {"notes": ["Those differ slightly, which adds to the error of any difference between the runs, and can by itself fail a check.", "The slab, or the cell that it's set against, may not have kept the crystal's state of spins and orbitals. So its figures are unreliable, and none is given as a value.", "The remaining notes are on the crystal's structure and ground state.", "A non-collinear magnetic order, of which none was calculated, is likely to be lower.", "In its magnetic order, a distortion strains the crystal by up to 0.8%, which is averaged out in the structure that is given."], "on_the_method": {"known_error": "None applies, since it gives no value."}}, "run_times": {"this_property": ["The learned potential PET-OMat, first guess at the structure, which DFT may not use (12 atoms): 9 s on 4 vCPUs (AMD EPYC).", "The learned potential PET-OMat, screening and relaxations of candidate slabs, 3 runs (at most 96 atoms): from 38 s (1 face) to 3.8 min (13 faces) on 16 vCPUs, summing to 5.1 min.", "r²SCAN relaxation in a fixed cell, with its SCF unconverged (36 atoms, 30 k-points, spin-polarised, cell with vacuum): 40 min on 16 vCPUs (Intel Xeon).", "r²SCAN relaxation in a fixed cell (36 atoms, 30 k-points, spin-polarised, cell with vacuum, 4 steps): 60 min on 32 vCPUs (Intel Xeon).", "r²SCAN single point, 8 runs (spin-polarised): from 59 s (12 atoms, 792 k-points) to 7.1 min (36 atoms, 63 k-points, cell with vacuum) on 16 vCPUs (Intel Xeon), summing to 21 min.", "r²SCAN relaxation in a fixed cell, 4 runs (spin-polarised, cell with vacuum, 5 steps): from 2.7 min (24 atoms, 40 k-points) to 8.3 min (48 atoms, 24 k-points) on 16 vCPUs (Intel Xeon), summing to 20 min.", "r²SCAN single point, with its SCF unconverged (48 atoms, 54 k-points, spin-polarised, cell with vacuum): 74 min on 16 vCPUs (Intel Xeon).", "r²SCAN single point (48 atoms, 54 k-points, spin-polarised, cell with vacuum): 94 min on 32 vCPUs (Intel Xeon).", "Together these used 125 vCPU-hours.", "These runs were for 5 cuts of its faces together."]}}